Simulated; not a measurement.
{"formula": "Hf2Ti3N4", "space_group": "P-3m1", "property": "electric field gradients and quadrupole couplings", "method": {"name": "r²SCAN", "program": "dft", "known_error": "In our tests on 74 crystals, 83 quadrupole couplings of various elements lay typically 10% from the measured ones, and within 25% four times in five, though small ones can be far off."}, "notes": ["The gradients are for atoms at rest. Vzz is the tensor's principal value of largest size. A coupling is the size of eQVzz/h, for the isotope's tabulated quadrupole moment Q (Stone, IAEA, INDC(NDS)-0833, 2021). A site's number counts its element's sites in the structure's order.", "Spin–orbit coupling is left out, which can move the gradients at and beside Hf. In our tests it moved some heavy elements' by next to nothing, and Bi's in Bi₂Se₃ by over half."], "caution": "Some of these results are doubtful; see the notes after them.", "values": {"sites": {"Hf": {"Vzz_1e21_V_per_m2": -2.2, "asymmetry": 0.0, "isotope": "177Hf", "quadrupole_coupling_size_MHz": 179, "highest_NQR_line_MHz": 38.3}, "Ti1": {"Vzz_1e21_V_per_m2": -0.27, "asymmetry": 0.0, "isotope": "49Ti", "quadrupole_coupling_size_MHz": 1.58, "highest_NQR_line_MHz": 0.339}, "Ti2": {"Vzz_1e21_V_per_m2": -1.49, "asymmetry": 0.0, "isotope": "49Ti", "quadrupole_coupling_size_MHz": 8.88, "highest_NQR_line_MHz": 1.9}, "N1": {"Vzz_1e21_V_per_m2": 0.04}, "N2": {"Vzz_1e21_V_per_m2": -0.02}}}, "structure": {"cell": {"a": 3.096, "c": 12.427}, "sites": [["Hf", "2d", "1/3", "2/3", 0.2047], ["Ti", "1a", 0, 0, 0], ["Ti", "2d", "1/3", "2/3", 0.5946], ["N", "2c", 0, 0, 0.3108], ["N", "2d", "1/3", "2/3", 0.9022]], "relaxed_in": "r²SCAN", "starting_structure": "a calculated one from the Alexandria database"}, "ground_state": {"method": "r²SCAN", "program": "dft", "energy_above_hull_meV_per_atom": 65, "magnetic_order": "none"}, "notes_on_the_results": {"notes": ["At N1, a coarser mesh of k-points changes the gradient by 24%.", "At N2, a coarser mesh of k-points changes the gradient by 43%.", "By Löwdin's projections, N1's p orbital along the axis of Vzz holds 1.42 electrons, and the two across it 1.42 each on average; N2's p orbital along the axis of Vzz holds 1.43 electrons, and the two across it 1.43 each on average. These counts move charge from anions to cations, so they compare only between sites with like neighbours, and to about 0.03 electron. In our tests an imbalance of under 0.2 electron followed the gradient poorly.", "At Hf, Ti1 and Ti2, a coarser mesh of k-points may change the gradient by up to a quarter, or by 0.04 × 10²¹ V/m² where it is small.", "At N1 the asymmetry comes out as 0.00, with Vzz along c, and 14N's coupling and highest NQR line as 0.017 and 0.013 MHz. Only Vzz is given as a value, and it shows only that the gradient is near zero, since in a metal so small a one may be mostly the k-mesh's noise.", "At N2 the asymmetry comes out as 0.00, with Vzz along c, and 14N's coupling and highest NQR line as 0.0095 and 0.0071 MHz. Only Vzz is given as a value, and it shows only that the gradient is near zero, since in a metal so small a one may be mostly the k-mesh's noise."]}, "run_times": {"this_property": ["r²SCAN single point with electric field gradients, 2 runs (9 atoms): 13 s (1,764 k-points) and 16 s (4,500 k-points) on 16 vCPUs (AMD EPYC).", "r²SCAN single point (9 atoms, 972 k-points): 23 s on 4 vCPUs (AMD EPYC).", "Together these used 9.3 vCPU-minutes."]}}